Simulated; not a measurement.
{"series": "cyclo[CCCH2CHCHCHCHCH]*, on the clean faces of conductors", "what_changes": "the face", "about": "These values are gathered from the members' own records, and the series may have further members that aren't given here. A pair of members is compared in the methods that have both. The methods disagree on it if two put it in opposite orders, each by more than any stated margin, and it's otherwise too close to tell if one is within that margin. Signs are counted likewise. A percentage is null where the mean size is within the margin. Agreement between methods doesn't show that they're right.", "quantities": [{"quantity": "the energy of 8 CH4(g) → cyclo[CCCH2CHCHCHCHCH]* + 12.5 H2(g), in eV", "methods_and_checks": ["Plane-wave PAW DFT. rev-vdW-DF2 made the structures and vibrations, from starts that learned potentials proposed, and r²SCAN+rVV10, optB88-vdW and RPBE are single points on those structures. optB88-vdW is close kin to rev-vdW-DF2, so their agreement shows little, and RPBE has no dispersion, so it binds large fragments too weakly. A star marks what is adsorbed. Each fragment is alone in its cell on a clean face, where a film that grows is crowded and rough. Energies are electronic, with no zero-point energy unless they say so. Against 9 binding energies of H, O and small molecules on Ru, Rh and Ir, derived from measurements, the mean absolute error was 0.33 eV (29% of the mean size) in rev-vdW-DF2, 0.49 (43%) in r²SCAN+rVV10, 0.33 (29%) in optB88-vdW and 0.29 (25%) in RPBE. In rev-vdW-DF2, all of them were too strong. RPBE's error is mostly that of NH₃ and two alkanes, which it binds too weakly or not at all. In rev-vdW-DF2, 7 differences between them of over 0.2 eV (0.61 on average) were 25% off, and 100% had the right sign. So rev-vdW-DF2 missed our pass mark (0.2 eV and 25%, with differences under 50% off and 85% right in sign). Trends between faces are barely tested. No measured case had a halogen, a precursor or a large ligand, or was on Mo or a compound."], "members": [{"member": "Cu(111)", "rev-vdW-DF2": 10.19, "r²SCAN+rVV10": 10.93, "optB88-vdW": 10.17, "RPBE": 12.93}, {"member": "IrAl(110)", "rev-vdW-DF2": 8.2, "r²SCAN+rVV10": 9.17, "optB88-vdW": 8.34, "RPBE": 10.91}, {"member": "IrSi(011)", "rev-vdW-DF2": 8.8, "r²SCAN+rVV10": 9.82, "optB88-vdW": 8.76, "RPBE": 11.29}, {"member": "Rh(100)", "rev-vdW-DF2": 6.89, "r²SCAN+rVV10": 7.63, "optB88-vdW": 7.03, "RPBE": 9.97}, {"member": "θ-CuAl₂(101)", "rev-vdW-DF2": 9.3, "r²SCAN+rVV10": 10.36, "optB88-vdW": 9.12, "RPBE": 11.54}], "agreement": {"margin": 0.05, "all methods but RPBE": {"on_each_member's_sign": {"agree": 5, "disagree": 0}, "on_each_pair's_order": {"agree": 10, "disagree": 0}}, "all methods": {"on_each_member's_sign": {"agree": 5, "disagree": 0}, "on_each_pair's_order": {"agree": 10, "disagree": 0}}, "r²SCAN+rVV10 against rev-vdW-DF2": {"on_each_member's_sign": {"agree": 5, "disagree": 0}, "on_each_pair's_order": {"agree": 10, "disagree": 0}, "mean_difference": 0.906, "mean_absolute_difference_as_percent_of_the_mean_size": 10.4, "mean_absolute_difference_in_changes_between_members_as_percent_of_their_mean_size": 11.9}, "optB88-vdW against rev-vdW-DF2": {"on_each_member's_sign": {"agree": 5, "disagree": 0}, "on_each_pair's_order": {"agree": 10, "disagree": 0}, "mean_difference": 0.008, "mean_absolute_difference_as_percent_of_the_mean_size": 1.2, "mean_absolute_difference_in_changes_between_members_as_percent_of_their_mean_size": 10.6}, "RPBE against rev-vdW-DF2": {"on_each_member's_sign": {"agree": 5, "disagree": 0}, "on_each_pair's_order": {"agree": 10, "disagree": 0}, "mean_difference": 2.65, "mean_absolute_difference_as_percent_of_the_mean_size": 30.6, "mean_absolute_difference_in_changes_between_members_as_percent_of_their_mean_size": 25.1}}}]}